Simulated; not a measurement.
{"formula": "HgCd2O3", "space_group": "R-3m", "property": "point defect", "of": {"defect": "O vacancy", "site": ["O", "3b", 0, 0, 0.5]}, "method": {"name": "r²SCAN supercell at one k-point, searched from several starting structures in PBEsol, relaxed in VASP, given its energies by single points in our DFT code, corrected for its size, and set against HSE06's band edges", "program": "VASP 6.6.1 for the supercells' structures, with our DFT code for their energies, our DFT code for the band edges and the permittivity, and pydefect 0.10.1 for the correction", "known_error": "Seven anion vacancies' levels were 0.6 eV from measured ones on average; formation energies were 0.5 eV off for Schottky and Frenkel pairs, nearly all in halides, and a like calculation of neutral oxygen vacancies was 0.8 eV off. All those tests but the oxygen vacancies' had VASP's energies for the supercells, and not our DFT code's. The cells weren't relaxed again in our DFT code, which would usually change the energies only slightly."}, "notes": ["The remaining notes are on the crystal's structure and ground state.", "The gap of an oxide of Zn, Cd, In or tetravalent Sn in r²SCAN is often half the real one."], "caution": "Some of these results are doubtful; see the notes after them.", "values": {"host_band_gap_eV": 1.31, "stable_charges": [2, 1, 0], "further_charges_may_be_stable": true, "transition_levels": [{"charges": "+2/+1", "above_valence_band_eV": 1.24, "below_conduction_band_eV": 0.07, "kind": "shallow donor"}, {"charges": "+1/0", "above_valence_band_eV": 1.3, "below_conduction_band_eV": 0.02, "kind": "shallow donor"}], "formation_energy_with_fermi_level_at_valence_band_top_eV": {"+2": -1.11, "+1": 0.14, "0": 1.43}, "formation_energy_with_fermi_level_in_mid_gap_eV": 0.21, "growth_for_these_energies": {"chemical_potentials_from_elements_at_0_K_eV": {"O": -0.9}, "in_equilibrium_with": ["the phases into which the crystal would decompose, in its place", "elemental Hg", "solid CdO from the Materials Project", "solid HgCdO₂ from the Materials Project"]}}, "structure": {"cell": {"a": 3.42, "c": 26.827}, "sites": [["Hg", "3a", 0, 0, 0], ["Cd", "6c", 0, 0, 0.2161], ["O", "3b", 0, 0, 0.5], ["O", "6c", 0, 0, 0.0736]], "relaxed_in": "r²SCAN", "starting_structure": "a calculated one from the Alexandria database"}, "ground_state": {"method": "r²SCAN", "program": "our DFT code", "energy_above_hull_meV_per_atom": 7, "magnetic_order": "none"}, "notes_on_the_results": {"notes": ["Charges from +2 to 0 were calculated, in a supercell of 54 atoms whose images lie 10.3 Å apart. There, at one mean-value k-point, away from Γ, VASP relaxed six defect structures with PBEsol, and then, with r²SCAN, the best at each charge that the defect held. A relaxation stops, often at its first step in the second functional, once it is predicted to gain under 4 meV more in the first or 8 meV in the second, and that gain is counted. One that runs out of steps may have up to 50 meV left. The size correction (after Kumagai and Oba) uses a static permittivity of 11.8 to 12.6 by axis. Of two sites it is on the one that is lowest at a charge of +2, by 1.09 eV in PBEsol. Its other charges were started only there, and on another site its levels may differ.", "Aligned by the mean electrostatic potential, HSE06's valence-band top lies 0.66 eV below r²SCAN's, and its conduction-band bottom 0.26 eV above r²SCAN's, whose gap is 0.39 eV with the supercell's settings. These values leave out spin–orbit coupling, which widens the ground state's gap by 0.03 eV. Unless it is said below, a deep level stays put while those edges move, so its depth changes by that edge's shift.", "The formation energies and levels are from single points in our DFT code with r²SCAN, at the same k-point, on the structures that VASP relaxed: the perfect cell's and the defect's at charges of +2, +1 and 0. The elements' energies are our DFT code's too, as the chemical potentials are. The structures, the spins, the orbitals that decide which states count and the band masses are VASP's. So are r²SCAN's own gap and band edges above.", "The level (+2/+1) is shallow: no deeper state of its electron was found by a search that began in PBEsol, and a hydrogen-like model with a calculated band mass of 0.2 free-electron masses binds it by roughly 0.074 eV. The level (+1/0) is shallow: no deeper state of its electron was found by a search that began in PBEsol, and a hydrogen-like model with a calculated band mass of 0.2 free-electron masses binds it by roughly 0.019 eV.", "At a charge of +2, its 6 nearest Cd (at first 2.38 Å away) move about 0.15 Å outwards.", "By these energies the crystal can't form from O₂ at 1000 K and 1 bar (−1.10 eV for O), so, of the growths that its competing phases allow, the one that needs the least of that gas is taken, whether or not it is the best. These energies put the crystal 7 meV per atom above its competing phases of other formulas, which is within the functional's error, so it is taken as level with them, which narrows the chemical potentials' range or fixes them.", "No run was made at a negative charge, since the search stops where PBEsol shows no level of the defect's own for more electrons, so such a state isn't ruled out.", "With the Fermi level less than 0.55 eV above the valence-band top its energy is below zero, so it would form until it had pushed the Fermi level back."]}, "run_times": {"this_property": ["Our DFT code, r²SCAN single point, 5 runs: from 15 s (6 atoms, 98 k-points) to 34 s (53 atoms, 1 k-point, spin-polarised, charged cell) on 4 vCPUs (Intel Xeon), summing to 2.0 min.", "Our DFT code, HSE06 single point with band energies, 2 runs (6 atoms, 169 k-points): 24 s (bands at 1 k-point) and 40 s (bands at 3 k-points) on 16 vCPUs (AMD EPYC).", "Our DFT code, r²SCAN single point with band energies (6 atoms, 432 k-points, bands at 4 k-points): 6 s on 4 vCPUs (AMD EPYC).", "Our DFT code, r²SCAN DFPT Γ-point phonons, permittivity and Born charges with their ground state (6 atoms, 512 k-points, 1,352-point k-mesh for the density and further k-points of its own for the field's response): 15 min on 4 vCPUs (Intel Xeon Platinum 8488C).", "pydefect, finite-size charge corrections, 6 runs: 2 to 3 s each on 4 vCPUs, summing to 14 s.", "Its runs, timed or not, include those on the perfect crystal, and any on an element, but not those behind its hull of competing phases."]}}